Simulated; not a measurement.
{"formula": "In4AsP3", "space_group": "P-43m", "property": "vacancy", "of": {"defect": "P vacancy", "charge": 0}, "method": {"name": "r²SCAN+rVV10 supercell, relaxed in a fixed cell", "program": "dft", "known_error": "In 25 pure metals the vacancy's energy was 0.3 eV from the measured one on average and up to 1.1 eV off, and five vacancies other than O's in compounds with a gap were 0.2 to 1.1 eV too low; no alloy or metallic compound was checked, and of magnetic compounds only two oxides, whose O vacancies were 0.3 and 0.9 eV too high."}, "notes": ["It is in a supercell of 64 atoms that repeats every 11.9 Å.", "In the compound the chemical potential of P is at most its element's, and wherever it is lower, the vacancy costs less by as much.", "Only the neutral defect was calculated, though in a crystal with a gap a charged one may cost less."], "caution": "Some of these results are doubtful; see the notes after them.", "values": {"formation_energy_with_its_atom_put_in_its_element_eV": 2.9, "the_same_with_no_atom_moved_eV": 3.19, "element_as": "black P (space group Cmce; measured enthalpies usually start from red P or else from white P, which lies higher)", "change_of_net_moment_muB": null}, "structure": {"cell": {"a": 5.934}, "sites": [["In", "4e", 0.2539, 0.2539, 0.2539], ["As", "1a", 0, 0, 0], ["P", "3c", 0, 0.5, 0.5]], "relaxed_in": "r²SCAN+rVV10", "starting_structure": "an ordered model of a disordered alloy, made by putting other elements into a structure from the Materials Project or the Crystallography Open Database and relaxing it with the learned potential PET-OMat"}, "ground_state": {"method": "r²SCAN+rVV10", "program": "dft", "energy_above_hull_meV_per_atom": 4, "magnetic_order": "none"}, "notes_on_the_results": {"notes": ["In the unrelaxed cell, electrons or holes crowd the bands, for which our own rough estimate has taken 0.21 eV off. Without such corrections, relaxing gains 0.50 eV.", "Relaxing moves the nearest atoms: 4 In by 0.28 Å inwards on average. The distances that shorten by 0.4 Å or more, to under 3.6 Å, are 2 In–In from 4.13 to 3.31 Å.", "It has no moment in this cell, where both spins share an odd number of electrons equally, though a lone vacancy would have at least one unpaired. The crystal's gap in r²SCAN+rVV10 is 0.81 eV, and the vacancy leaves 1.0 electrons in it, about 0.4 eV above the valence band (from 0.0 to 0.6 eV in this cell), and 1.0 empty states in it, about 0.4 eV above the valence band (from 0.0 to 0.6 eV in this cell).", "The final run's finer k-points raised the vacancy's energy by 0.10 eV, which is included. A learned potential (PET-OMat) gave DFT its first guess, and found no other low minimum by pushing the atoms around this vacancy. From the undistorted crystal, DFT reached the same energy.", "The remaining notes are on the crystal's structure and ground state.", "At its size, the gap in r²SCAN+rVV10 is typically 20 to 40% too narrow, by our tests, and can be under half the real one."]}, "run_times": {"this_property": ["The learned potential PET-OMat, relaxations of a supercell with a vacancy (63 atoms, 1 defect position): 35 s on 16 vCPUs (AMD EPYC).", "r²SCAN+rVV10 relaxation in a fixed cell, 3 runs (2×2×2 k-mesh): from 47 s (64 atoms, 5 steps) to 60 s (63 atoms, 7 steps) on 16 vCPUs (AMD EPYC), summing to 2.7 min.", "r²SCAN+rVV10 single point, 6 runs (63 atoms): from 32 s (2×2×2 k-mesh) to 2.0 min (2×2×2 k-mesh, spin-polarised) on 16 vCPUs, summing to 7.8 min.", "r²SCAN+rVV10 single point (8 atoms, 4×4×4 k-mesh): 8 s on 4 vCPUs (AMD EPYC).", "Together these used 3.0 vCPU-hours.", "Its runs, timed or not, include those on the perfect crystal, but not any shared ones behind its element's energy."]}}